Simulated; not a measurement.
{"material": "amorphous SiO₂/largely crystalline HfO₂ with an oxide layer of 75% B and 25% Ce", "family": "dipole layers between amorphous silica and largely crystalline hafnia", "design": {"dopant": "B", "codopant": "Ce", "share": 25}, "added_cations_1e14_per_cm2": {"B": 5.44, "Ce": 1.81}, "method": "Learned potentials made this structure. NEP89 quenched the two films, and PET-MAD relaxed them, and then, with every mass set to 25 u, melted the middle of the stack at 5000 K, held it at 3200 K for 4.5 ps, cooled it to 1400 K in 9 ps and then to 100 K, and relaxed it. r²SCAN at 500 eV (PAW, Γ point, dipole correction) then relaxed it for up to 12 steps, towards 0.12 eV/Å. Atoms tagged 0 stayed where the potentials put them, and those tagged 2 moved as one body. The undoped stacks' and crystalline oxides' values were calculated beforehand in the DFT code, with the same PAW files. A threshold shift is the vacuum step of a blank, which is the same stack with a layer of HfO₂, less this stack's.", "check_against_measurements": "This method missed its check: for six elements, differences between mean shifts were 0.32 V off, where 0.25 was allowed and predicting no change gives 0.44. That supports a large change's direction, and not its size. The other quantities are unchecked. No measured shift was compared for B. No measured shift was compared for Ce.", "limits": "There is no silicon channel, gate metal or fixed charge, and the layer was put at the interface by hand. The potentials have no explicit long-range electrostatics. PET-MAD's energies favour large dipoles more than r²SCAN's do, so it probably exaggerates differences between layers. The slab's free faces can set its gap. The melt's height is fixed by an assumed volume for each oxide, which the added thickness mostly repeats.", "note": "This is one small glass. Its step scatters from glass to glass by 0.6 to 1.2 V, depending on the layer, so only the mean of many is a prediction. A state's shares are as the DFT code divides it among the atoms, and another division would give other shares.", "zero_of_the_shifts": "The blank only adds HfO₂ to HfO₂, which should shift nothing, yet its vacuum step lies 0.26 ± 0.05 V from that of the stack with no layer, for an unknown cause. So the zero of these shifts is unsure by about that much, and those from the blank were mostly more negative than the measured ones.", "threshold_shift_of_all_cells_V": {"mean": -0.508, "standard_error": 0.073, "cells": 122, "mean_from_the_stack_with_no_layer": -0.241}, "r2SCAN": {"vacuum_step_hafnia_less_silica_eV": -1.478, "slab_gap_eV": 1.781, "highest_filled_state_shares": {"O": 0.94, "Si": 0.01, "Hf": 0.02, "B": 0.02, "Ce": 0.0}, "lowest_empty_state_shares": {"O": 0.04, "Si": 0.0, "Hf": 0.0, "B": 0.0, "Ce": 0.96}, "threshold_shift_V": -0.148, "largest_force_left_eV_per_angstrom": 0.091, "dopants": {"B": {"effective_coordination_number": 2.98, "oxygen_bond_angstrom": 1.365, "share_of_its_oxygens_on_Si": 0.35, "share_of_its_oxygens_on_Hf": 0.47}, "Ce": {"effective_coordination_number": 5.1, "oxygen_bond_angstrom": 2.24, "share_of_its_oxygens_on_Si": 0.33, "share_of_its_oxygens_on_Hf": 0.67}}, "Si_O_Si_bridges": 43, "oxygens_on_one_Si": 10, "O_O_bonds": 0}, "structure_from_the_learned_potentials": {"cell_angstrom": [10.5, 10.5, 29.0], "elements": "O Si O O O O O O O O O O O Si Si Si O O Si Si O O O O Si Si O Si Si O Si O Si O O O O Si O Si Si O O O Si O O O O O Si O O O O O O O Si O Si O Si O O Si Si Si Si O O O O Hf O O O Hf O O O Hf O O Hf O O Hf Hf O O Hf O O O O Hf O O O O Hf Hf O Hf O Hf Hf O Hf O O O Hf O O Hf O O Hf O O O Hf Hf O Hf O O O O Hf Hf O O Hf O O O O O Hf O O O O B O Ce O B O B O O O O B O B B O O O Ce", "tags": "100110001110111100110010000011100110110001111101011010011110000111001100121121222111221122211111122121222221211212221121221121112212211221112221111111111111111111111", "positions_angstrom": [[7.441, 9.952, 11.411], [8.002, 7.991, 6.113], [7.133, 3.147, 7.484], [8.032, 6.476, 9.51], [0.806, 4.153, 12.313], [8.863, 3.274, 5.576], [6.727, 7.056, 5.726], [1.797, 2.548, 8.563], [7.512, 1.534, 15.252], [3.249, 7.996, 9.965], [1.423, 6.354, 10.871], [3.029, 1.208, 6.649], [9.874, 10.062, 12.217], [6.282, 0.482, 11.008], [9.864, 3.773, 11.69], [5.0, 6.599, 14.201], [7.755, 9.486, 5.451], [6.931, 1.698, 5.227], [5.034, 4.88, 11.608], [3.204, 8.825, 14.583], [6.109, 5.636, 7.859], [7.339, 0.576, 7.587], [10.18, 3.665, 10.094], [2.779, 5.827, 8.464], [5.842, 5.8, 6.272], [6.678, 1.872, 8.354], [9.803, 2.257, 8.031], [6.895, 0.259, 6.028], [4.552, 8.863, 9.516], [2.54, 5.647, 13.386], [1.316, 5.692, 12.363], [10.271, 7.116, 8.244], [10.006, 3.238, 6.713], [2.698, 9.838, 13.415], [4.915, 3.319, 11.978], [5.298, 10.439, 6.031], [5.427, 5.666, 12.958], [9.043, 6.348, 13.004], [10.113, 4.796, 7.159], [2.876, 5.554, 6.865], [8.895, 7.682, 8.902], [6.871, 1.62, 9.952], [0.158, 6.51, 13.201], [5.813, 1.177, 12.38], [8.784, 9.096, 11.506], [8.363, 6.226, 14.452], [8.03, 8.326, 7.697], [6.146, 5.147, 10.457], [1.516, 6.285, 6.28], [0.074, 6.376, 16.638], [0.012, 1.019, 11.925], [4.183, 9.732, 8.196], [8.833, 4.963, 12.126], [0.881, 2.665, 6.064], [4.234, 6.1, 6.141], [5.698, 7.696, 9.412], [3.714, 1.749, 16.939], [1.278, 1.175, 12.907], [2.795, 6.43, 9.984], [3.01, 3.944, 6.671], [10.464, 6.344, 6.82], [6.355, 4.455, 5.456], [4.367, 0.51, 7.234], [8.515, 7.706, 12.29], [0.406, 1.16, 10.338], [6.446, 6.246, 9.316], [2.219, 2.569, 6.983], [7.271, 3.165, 5.871], [0.328, 2.4, 9.29], [5.062, 10.039, 10.506], [9.401, 7.14, 5.814], [5.075, 1.674, 8.137], [7.49, 4.889, 19.936], [9.216, 10.126, 23.345], [10.269, 10.483, 18.105], [0.474, 7.122, 20.142], [5.716, 8.662, 21.952], [9.208, 0.878, 19.574], [2.216, 0.885, 21.765], [2.217, 3.411, 21.954], [7.467, 0.919, 23.721], [8.917, 0.629, 16.337], [6.306, 7.355, 14.753], [5.735, 4.456, 18.101], [7.465, 7.544, 22.242], [3.965, 6.17, 23.713], [8.723, 1.992, 17.94], [7.477, 3.509, 18.52], [2.217, 10.128, 23.347], [3.967, 8.978, 23.773], [9.214, 0.88, 21.762], [3.846, 8.496, 17.684], [7.382, 7.35, 19.99], [2.391, 7.023, 17.848], [1.97, 2.65, 18.506], [0.844, 4.544, 19.444], [5.882, 0.705, 19.669], [3.967, 0.92, 23.717], [2.217, 8.66, 21.954], [7.235, 10.057, 16.859], [5.717, 6.136, 21.76], [2.219, 6.126, 19.673], [3.966, 2.295, 22.246], [9.216, 3.406, 21.957], [5.716, 4.879, 23.342], [7.463, 3.73, 23.772], [3.965, 7.546, 22.244], [7.323, 8.453, 18.07], [7.465, 8.978, 23.768], [0.382, 8.514, 17.146], [5.988, 1.981, 18.036], [0.468, 3.727, 23.772], [2.081, 0.731, 15.116], [5.717, 10.129, 23.345], [9.218, 8.657, 21.954], [0.464, 6.168, 23.722], [9.143, 6.284, 19.634], [9.803, 4.229, 15.882], [9.22, 6.129, 21.761], [1.813, 1.115, 16.997], [2.211, 6.134, 21.763], [3.967, 3.729, 23.771], [0.221, 2.294, 20.051], [4.148, 3.078, 18.432], [0.466, 7.54, 22.247], [3.937, 7.302, 20.09], [5.586, 5.975, 19.575], [7.628, 10.086, 19.524], [0.467, 8.977, 23.773], [7.466, 6.171, 23.713], [0.053, 1.964, 16.088], [2.216, 4.878, 23.345], [7.465, 2.292, 22.247], [8.945, 5.074, 17.893], [3.755, 4.791, 19.523], [0.467, 2.292, 22.246], [5.716, 3.412, 21.951], [9.312, 7.956, 18.414], [4.295, 2.032, 20.061], [5.569, 7.316, 18.013], [5.719, 0.886, 21.765], [9.216, 4.877, 23.345], [0.464, 0.917, 23.717], [4.917, 9.805, 18.699], [1.991, 8.082, 15.415], [9.296, 8.759, 10.013], [1.014, 3.192, 19.344], [9.959, 9.493, 15.769], [5.599, 0.99, 15.761], [9.489, 2.274, 12.223], [9.746, 5.297, 16.774], [4.885, 2.298, 14.188], [5.194, 2.307, 12.87], [1.626, 3.682, 15.984], [4.238, 5.884, 15.461], [7.855, 7.303, 16.494], [3.715, 5.444, 10.875], [0.322, 3.3, 15.946], [4.053, 7.802, 13.677], [1.992, 0.443, 13.807], [7.512, 6.974, 15.254], [2.112, 9.693, 17.646], [7.504, 2.148, 20.133], [4.22, 9.339, 15.812], [2.108, 5.779, 15.464]]}, "structure_after_r2SCAN": {"cell_angstrom": [10.5, 10.5, 29.0], "elements": "O Si O O O O O O O O O O O Si Si Si O O Si Si O O O O Si Si O Si Si O Si O Si O O O O Si O Si Si O O O Si O O O O O Si O O O O O O O Si O Si O Si O O Si Si Si Si O O O O Hf O O O Hf O O O Hf O O Hf O O Hf Hf O O Hf O O O O Hf O O O O Hf Hf O Hf O Hf Hf O Hf O O O Hf O O Hf O O Hf O O O Hf Hf O Hf O O O O Hf Hf O O Hf O O O O O Hf O O O O B O Ce O B O B O O O O B O B B O O O Ce", "tags": "100110001110111100110010000011100110110001111101011010011110000111001100121121222111221122211111122121222221211212221121221121112212211221112221111111111111111111111", "positions_angstrom": [[7.481, 10.027, 11.489], [8.002, 7.991, 6.113], [7.133, 3.147, 7.484], [8.052, 6.475, 9.508], [0.903, 4.245, 12.342], [8.863, 3.274, 5.576], [6.727, 7.056, 5.726], [1.797, 2.548, 8.563], [7.853, 2.192, 15.005], [3.26, 8.049, 9.948], [1.427, 6.386, 10.807], [3.029, 1.208, 6.649], [9.948, 10.098, 12.197], [6.313, 0.524, 11.027], [9.963, 3.824, 11.731], [5.226, 6.805, 14.116], [7.755, 9.486, 5.451], [6.931, 1.698, 5.227], [5.077, 4.995, 11.568], [3.572, 9.253, 14.508], [6.109, 5.636, 7.859], [7.339, 0.576, 7.587], [10.237, 3.689, 10.128], [2.779, 5.827, 8.464], [5.842, 5.8, 6.272], [6.678, 1.872, 8.354], [9.803, 2.257, 8.031], [6.895, 0.259, 6.028], [4.582, 8.892, 9.518], [2.661, 5.864, 13.279], [1.387, 5.793, 12.327], [10.271, 7.116, 8.244], [10.006, 3.238, 6.713], [3.231, 10.289, 13.303], [4.93, 3.423, 11.866], [5.298, 10.439, 6.031], [5.534, 5.832, 12.87], [9.148, 6.439, 13.013], [10.113, 4.796, 7.159], [2.876, 5.554, 6.865], [8.895, 7.682, 8.902], [6.894, 1.637, 9.948], [0.258, 6.656, 13.144], [5.831, 1.287, 12.37], [8.824, 9.156, 11.501], [8.537, 6.426, 14.51], [8.03, 8.326, 7.697], [6.192, 5.17, 10.424], [1.516, 6.285, 6.28], [0.412, 7.111, 16.444], [0.092, 1.048, 11.899], [4.183, 9.732, 8.196], [8.937, 5.015, 12.203], [0.881, 2.665, 6.064], [4.234, 6.1, 6.141], [5.721, 7.72, 9.408], [4.136, 2.212, 16.805], [1.415, 1.231, 12.785], [2.806, 6.486, 9.948], [3.01, 3.944, 6.671], [10.464, 6.344, 6.82], [6.355, 4.455, 5.456], [4.367, 0.51, 7.234], [8.565, 7.758, 12.273], [0.397, 1.166, 10.302], [6.468, 6.27, 9.294], [2.219, 2.569, 6.983], [7.271, 3.165, 5.871], [0.331, 2.422, 9.283], [5.115, 10.058, 10.513], [9.401, 7.14, 5.814], [5.075, 1.674, 8.137], [7.89, 5.58, 19.644], [9.612, 10.838, 23.066], [10.733, 11.192, 17.853], [0.868, 7.796, 19.836], [6.111, 9.374, 21.673], [9.628, 1.561, 19.293], [2.612, 1.597, 21.486], [2.612, 4.122, 21.674], [7.862, 1.631, 23.442], [9.318, 1.367, 16.039], [6.525, 7.636, 14.537], [6.122, 5.096, 17.849], [7.861, 8.255, 21.962], [4.36, 6.882, 23.434], [9.123, 2.672, 17.664], [7.875, 4.184, 18.228], [2.612, 10.839, 23.067], [4.363, 9.69, 23.494], [9.61, 1.591, 21.483], [4.223, 9.054, 17.697], [7.753, 8.04, 19.741], [2.844, 7.506, 17.562], [2.402, 3.239, 18.329], [1.242, 5.184, 19.111], [6.325, 1.413, 19.405], [4.362, 1.632, 23.437], [2.612, 9.372, 21.675], [7.695, 10.758, 16.628], [6.112, 6.848, 21.481], [2.589, 6.728, 19.405], [4.361, 3.007, 21.967], [9.611, 4.117, 21.678], [6.112, 5.591, 23.063], [7.858, 4.441, 23.492], [4.36, 8.258, 21.964], [7.634, 9.154, 17.84], [7.86, 9.689, 23.489], [0.729, 9.21, 16.873], [6.405, 2.641, 17.753], [0.863, 4.438, 23.492], [2.436, 1.179, 14.948], [6.112, 10.84, 23.066], [9.613, 9.368, 21.674], [0.859, 6.88, 23.442], [9.521, 7.001, 19.337], [10.491, 4.942, 15.659], [9.615, 6.841, 21.482], [2.223, 1.675, 16.812], [2.606, 6.846, 21.484], [4.362, 4.441, 23.492], [0.598, 2.984, 19.797], [4.53, 3.729, 18.136], [0.861, 8.252, 21.968], [4.277, 8.053, 19.756], [5.995, 6.592, 19.321], [8.062, 10.789, 19.28], [0.862, 9.688, 23.494], [7.861, 6.882, 23.434], [0.51, 2.626, 15.891], [2.611, 5.59, 23.066], [7.86, 3.004, 21.968], [9.324, 5.725, 17.59], [4.172, 5.443, 19.315], [0.862, 3.003, 21.966], [6.111, 4.124, 21.672], [9.633, 8.668, 18.151], [4.722, 2.72, 19.777], [5.968, 7.888, 17.772], [6.114, 1.598, 21.485], [9.612, 5.589, 23.066], [0.859, 1.629, 23.438], [5.545, 10.41, 18.382], [2.213, 8.703, 15.246], [9.266, 8.801, 9.991], [1.422, 3.831, 19.078], [10.327, 10.21, 15.512], [5.99, 1.445, 15.622], [9.608, 2.32, 12.264], [10.183, 5.971, 16.536], [5.131, 2.664, 14.115], [5.298, 2.488, 12.788], [2.225, 4.208, 15.921], [4.534, 6.076, 15.389], [8.121, 8.059, 16.201], [3.766, 5.559, 10.847], [0.911, 3.921, 15.806], [4.174, 7.984, 13.706], [2.333, 0.768, 13.67], [7.732, 7.4, 15.117], [2.521, 10.248, 17.503], [7.906, 2.852, 19.855], [4.608, 9.717, 15.709], [2.414, 6.377, 15.316]]}, "run_times": ["melt and quench of 2 cells with the learned potential PET-MAD, 64 runs (165 atoms): 2,127 to 4,550 s each on 4 vCPUs (AMD EPYC, Intel Xeon).", "r²SCAN relaxation, 126 runs (165 atoms): 375 to 9,217 s each on 16 vCPUs (AMD EPYC, Intel Xeon).", "HSE06 single point, 3 runs (165 atoms): 893 to 955 s each on 16 vCPUs (Intel Xeon).", "r²SCAN relaxation, with no result as it passed its time limit: 21,604 s on 16 vCPUs (Intel Xeon)."]}